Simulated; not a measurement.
{"formula": "KTeF5", "space_group": "Pbcm", "property": "elastic stiffness", "method": {"name": "r²SCAN, from the stresses under strains of about 1% with the atoms relaxed, at 0 K", "program": "dft", "known_error": "In our tests of r²SCAN on semiconductors and insulators without moments, the bulk modulus was typically 6% from the measured one (167 crystals), and the shear modulus 4%, mostly too high (57)."}, "notes": ["The constants are the independent ones, in Voigt's notation, with x along a and y in the plane of a and b.", "The first three moduli are a polycrystal's, as Hill's means of Reuss's and Voigt's bounds, and they give the sound speeds and the Debye temperature. The hydrostatic bulk modulus is a single crystal's, in the limit of zero pressure. The minimum conductivity is Cahill's estimate of what vibrations alone would carry in the same solid fully disordered, at high temperature, and isn't the crystal's.", "An elastically stable crystal can still have unstable vibrations.", "The values leave out spin–orbit coupling.", "The remaining notes are on the crystal's structure and ground state.", "The gap of a halide in r²SCAN is typically 25 to 35% too narrow, by our tests."], "values": {"bulk_modulus_GPa": 15.5, "shear_modulus_GPa": 9.1, "young_modulus_GPa": 22.8, "poisson_ratio": 0.25, "elastically_stable": true, "elastic_constants_GPa": {"C11": 24.1, "C12": 9.8, "C13": 13.9, "C22": 19.9, "C23": 10.5, "C33": 30.3, "C44": 15.5, "C55": 13.8, "C66": 6.5}, "density_g_per_cm3": 3.58, "hydrostatic_bulk_modulus_GPa": 15.1, "bulk_modulus_bounds_GPa": [15.1, 15.9], "shear_modulus_bounds_GPa": [8.3, 9.8], "universal_anisotropy_index": 0.95, "bulk_over_shear_modulus": 1.7, "young_moduli_along_x_y_z_GPa": [16.2, 14.9, 20.8], "linear_compressibilities_along_x_y_z_per_TPa": [21.1, 33.7, 11.7], "longitudinal_sound_speed_km_per_s": 2.77, "transverse_sound_speed_km_per_s": 1.59, "mean_sound_speed_km_per_s": 1.77, "debye_temperature_K": 203, "minimum_lattice_thermal_conductivity_W_per_m_K": 0.5}, "measured": ["Measured: density 3.55 g/cm³ (pycnometry in perfluorotetralin).", "Measured: density 3.547 g/cm³ (single crystal, 298 K, X-ray density)."], "structure": {"cell": {"a": 4.665, "b": 9.184, "c": 11.32}, "sites": [["K", "4c", 0.0071, 0.25, 0], ["Te", "4d", 0.3809, 0.0609, 0.25], ["F", "4d", 0.0968, 0.2089, 0.25], ["F", "8e", 0.1161, 0.512, 0.6268], ["F", "8e", 0.4717, 0.693, 0.1259]], "relaxed_in": "r²SCAN", "starting_structure": "a measured one from the Crystallography Open Database"}, "ground_state": {"method": "r²SCAN", "program": "dft", "energy_above_hull_meV_per_atom": 0, "magnetic_order": "none"}, "run_times": {"this_property": ["r²SCAN relaxation in a fixed cell for the elastic constants, 7 runs (28 atoms, 40 k-points): from 14 s (3 steps) to 31 s (8 steps) on 16 vCPUs (AMD EPYC), summing to 2.9 min."]}}